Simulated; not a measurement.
{"formula": "SrHBr", "space_group": "P4/nmm", "property": "Seebeck coefficient against doping and temperature", "of": {"carriers": "electrons"}, "method": {"name": "Boltzmann equation at a constant relaxation time, on r²SCAN's bands with spin–orbit coupling", "program": "The DFT code and BoltzTraP2 26.3.1", "known_error": "In our only tests with gaps over 1 eV in r²SCAN, on three oxides and TiCoSb, whose gaps reach 2.2 eV, it fell short of all 14 measured coefficients, typically by a third."}, "notes": ["BoltzTraP2 interpolated the bands from 122 k-points that symmetry leaves distinct, and misses further points near the edges by about 1 meV.", "Each mass is that of one parabolic band with as many electrons and the same conductivity or Seebeck coefficient.", "The values without an axis are for grains of all orientations side by side.", "While one sign of carrier conducts, the coefficient depends on how the relaxation time changes with energy, and not on its length. The second set of values has scattering in proportion to the density of states, which in doped crystals missed measurements by more, nearly always falling short, and sometimes had the wrong sign.", "Doping only moves the Fermi level in the static crystal's bands, which is crude at 10²¹ per cm³. Phonon drag and polarons are left out, and whether the crystal can be so doped or so heated isn't calculated.", "The remaining notes are on the crystal's structure and ground state.", "The gap in r²SCAN is typically 20 to 30% too narrow, by our tests."], "caution": "Some of these results are doubtful; see the notes after them.", "structure": {"origin_choice": 2, "cell": {"a": 4.225, "c": 7.329}, "sites": [["Sr", "2c", 0.25, 0.25, 0.1866], ["H", "2a", 0.75, 0.25, 0], ["Br", "2c", 0.25, 0.25, 0.6531]], "relaxed_in": "r²SCAN", "starting_structure": "a calculated one from the Materials Project"}, "values": {"net_doping_per_cm3": [1e+18, 1e+19, 1e+20, 1e+21], "seebeck_coefficient_microvolt_per_K": {"300 K": [-417, -225, -75, null], "600 K": [-508, -312, -136, null], "900 K": [-566, -369, -186, -87]}, "seebeck_coefficient_with_scattering_by_density_of_states_microvolt_per_K": {"300 K": [-368, -182, -49, null], "600 K": [-458, -263, -93, null], "900 K": [-508, -311, -128, -4]}, "seebeck_coefficient_by_axis_microvolt_per_K": {"a": {"300 K": [-418, -226, -76, null], "600 K": [-509, -313, -137, null], "900 K": [-567, -370, -187, -77]}, "c": {"300 K": [-415, -223, -72, null], "600 K": [-503, -307, -129, null], "900 K": [-562, -365, -184, -127]}}, "conductivity_over_relaxation_time_1e18_per_ohm_m_s": {"300 K": [0.053, 0.52, 5.1, null], "600 K": [0.051, 0.51, 5.0, null], "900 K": [0.049, 0.49, 4.8, 40]}, "conductivity_over_relaxation_time_by_axis_1e18_per_ohm_m_s": {"a": {"300 K": [0.063, 0.63, 6.1, null], "600 K": [0.061, 0.61, 6.0, null], "900 K": [0.06, 0.6, 5.8, 47]}, "c": {"300 K": [0.032, 0.32, 3.0, null], "600 K": [0.03, 0.3, 2.9, null], "900 K": [0.029, 0.29, 2.7, 25]}}, "fermi_level_above_the_conduction_band_bottom_eV": {"300 K": [-0.06, 0.01, 0.13, null], "600 K": [-0.17, -0.05, 0.12, null], "900 K": [-0.31, -0.13, 0.09, 0.48]}, "conductivity_mass_in_electron_masses": {"300 K": [0.54, 0.54, 0.56, null], "600 K": [0.55, 0.55, 0.57, null], "900 K": [0.57, 0.57, 0.59, 0.71]}, "seebeck_mass_in_electron_masses": {"300 K": [0.55, 0.55, 0.56, null], "600 K": [0.56, 0.56, 0.57, null], "900 K": [0.59, 0.59, 0.61, 1.0]}, "highest_power_factor_over_relaxation_time_1e10_W_per_m_K2_s": {"300 K": 4.0, "600 K": 14, "900 K": 30}, "doping_at_that_power_factor_per_cm3": {"300 K": 9e+20, "600 K": 1e+21, "900 K": 1e+21}, "seebeck_coefficient_at_that_power_factor_microvolt_per_K": {"300 K": -33, "600 K": -60, "900 K": -87}, "with_a_coefficient_of_at_least_100_microvolt_per_K": {"highest_power_factor_over_relaxation_time_1e10_W_per_m_K2_s": {"300 K": 3.2, "600 K": 9.1, "900 K": 24}, "doping_at_that_power_factor_per_cm3": {"300 K": 4e+19, "600 K": 1e+20, "900 K": 6e+20}, "seebeck_coefficient_at_that_power_factor_microvolt_per_K": {"300 K": -130, "600 K": -126, "900 K": -100}}, "gap_of_these_bands_eV": 4.24}, "ground_state": {"method": "r²SCAN", "program": "dft", "energy_above_hull_meV_per_atom": 0, "magnetic_order": "none"}, "notes_on_the_results": {"notes": ["The bands have a gap of 4.24 eV, against a gap of 4.27 eV without spin–orbit coupling.", "Within 0.3 eV of their bottom, the conduction bands have minima at Z (one valley). Valleys with a barrier of under 15 meV between them count as one.", "A null Seebeck coefficient at one doping is where the Fermi level would lie over 0.5 eV beyond the gap, which wasn't calculated.", "The highest power factor is sought among the dopings of 10¹⁷ to 10²¹ per cm³ that give the coefficient the carriers' own sign, and leave the Fermi level within 0.5 eV of the gap. At 300, 600 and 900 K it is still rising at one of those limits. At 300, 600 and 900 K its coefficient is under 100 μV/K in size, so the carriers' own conduction of heat would leave a poor thermoelectric."]}, "run_times": {"this_property": ["r²SCAN+SOC single point with band energies, 2 runs (6 atoms, 64 k-points): 9 s (bands at 23 k-points) and 15 s (bands at 40 k-points) on 4 vCPUs (AMD EPYC).", "r²SCAN+SOC single point with band energies (6 atoms, 64 k-points, bands at 87 k-points): 8 s on 16 vCPUs (AMD EPYC).", "BoltzTraP2, band interpolation and Boltzmann transport (6 atoms, 6 bands, 122 irreducible k-points): 5 s on 4 vCPUs (AMD EPYC).", "BoltzTraP2, band interpolation and search for valleys (6 atoms, 6 bands, 122 irreducible k-points): 3 s on 4 vCPUs (AMD EPYC).", "Together these used 4.3 vCPU-minutes."]}}